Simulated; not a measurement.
{"reaction": "[Zr(OH)₄(H₂O)₂] + C₆H₆O₃ ⇌ [Zr(C₆H₅O₃)(OH)₃(H₂O)] + 2 H₂O", "what": "Exchange of hydroxide, oxide or water for C₆H₆O₃, to give Zr(IV) with 1 × maltolate, at a net charge of 0", "ligand": {"name": "maltolate", "as_a_neutral_molecule": "C₆H₆O₃", "SMILES_without_its_movable_protons,_and_with_its_donors_numbered": "Cc1occc(=[O:1])c1[O-:2]"}, "about": "An equilibrium in water at 25 °C and infinite dilution, of the sort that decides what wet etches, cleans and polishes dissolve and keep in solution. A complex here has one central atom, and is given in its lowest form found, with whatever number of bound waters that has. Ions and ligands are crossed to fill series, so many of these species would really precipitate, polymerise or react further, or form too slowly to be seen, and none of that is considered.", "series": ["Exchange of hydroxide, oxide or water for C₆H₆O₃, to give M(IV) with 1 × maltolate, at a net charge of 0", "Exchange of hydroxide, oxide or water for L, with a charge of 0, to give Zr(IV) with 1 × L, at a net charge of 0", "Exchange of hydroxide, oxide or water for C₆H₆O₃, to give Zr(IV) with n × maltolate, at a net charge of 0", "Exchange of hydroxide, oxide or water for C₆H₆O₃, to give Zr(IV) with 1 × maltolate, at a net charge of q"], "method": {"solvent": "There are two models of the water, both inside a continuum. The fuller one gives each solute 12 explicit outer waters, beyond any that are bound to its centre. The other has no outer waters. The continuum has no hydrogen bonds, and hydrates small or highly charged ions too weakly, so without outer waters a reaction that neutralises charge is often too favourable by many powers of ten.", "structures": "The learned potential OrbMol-v2, with a cheap continuum and corrections from DFT, searched the number of bound waters, the donors, the protons' places, the shape and the conformation. The lowest forms were then relaxed in B3LYP-D4 by PySCF, in C-PCM water with SMD's radii, with def2-SVP on H to F, def2-TZVP on heavier atoms (less the main groups' f functions), and diffuse functions on N, chalcogens and halogens. They were ranked by their free energy in ωB97M-V, the main method, less 8 kJ/mol for each bound water, which is our estimate of its gain from outer waters. The lowest was given outer waters, as were any close second and any likely form with one or two more bound waters, which may last only among outer ones. The lowest of those was then taken, by that method and the potential's vibrations, or by DFT's own where those were in doubt. It's used in every method. The model with no outer waters uses the form from which that cluster was begun, which needn't be its own lowest. Except under its clusters, a species is described below as it is with no outer waters.", "outer_waters": "The learned potential searched about 250 arrangements of the outer waters on that form, and B3LYP-D4 relaxed the whole of the likeliest cluster in which the solute keeps its protons and ligands. Its vibrations are from one-sided differences of DFT's forces, less the potential's estimate of their anharmonic error. A solute X has the chemical potential of X(H₂O)₁₂, less that of (H₂O)₁₂ at a twelfth of the liquid's concentration. One minimum so stands for the liquid's many arrangements. Bound waters may come off as it relaxes, which leaves more than 12 outer ones, and those further ones are subtracted at water's own chemical potential. The solute's conformation isn't searched again among the waters, so it may keep an inner hydrogen bond that they would really open. A free ligand, or an ion with only water's ligands, usually has the mean of two or three independent searches. Any CCSD(T) value with outer waters is ωB97M-V's, plus what CCSD(T) changes in the reaction without them, in which each proton is for this counted as H₃O⁺ less H₂O. There is none if a species has another form among the waters.", "free_energies": "All methods share the terms for nuclear motion: a rigid rotor with B3LYP-D4's unscaled harmonic vibrations, from differences of its forces, with Grimme's free-rotor entropy for modes under about 100 cm⁻¹. Small imaginary wavenumbers, which waters' nearly free turns often give, count as real. The terms include the spin's multiplicity and the symmetry number, which for a complex and its clusters is that of its donors on the nearest ideal polyhedron, halved if it's chiral and its ligand isn't. A linear complex has the whole molecule's, if that is larger. Other forms, conformers and orbital degeneracy aren't counted. Solutes are at 1 mol/L, and water is the pure liquid.", "stand_ins": "So it searched again, with a closed-shell element standing in for the centre, for the outer waters of [Zr(OH)₄(H₂O)₂], and for the outer waters of [Zr(C₆H₅O₃)(OH)₃(H₂O)]. DFT relaxed both results with the real element, and the second was taken if it was clearly lower or a new form.", "energies": "Final energies are single points by PySCF, in the def2-TZVPD basis with density fitting, in SMD's continuum of water at 25 °C, with SMD18's radii for Br and I and at least 2 Å for each metal. Elements past Kr have def2's scalar-relativistic core potentials, and there is no other relativity, no spin–orbit coupling and no counterpoise correction. The second continuum is C-PCM, with 1.2 times the van der Waals radii (1.32 Å for H, and at least 2.4 Å for metals) and no surface tensions. The values in a vacuum are on the same structures. There most ions with two or more negative charges don't bind their last electrons, which only the basis holds in. CCSD(T) is a composite estimate of its basis limit in a vacuum, with ωB97M-V's solvation energy added: Hartree–Fock in quadruple zeta, MP2's correlation extrapolated from triple and quadruple zeta (both by PySCF), and Psi4's DLPNO-CCSD(T) less its local MP2 in triple zeta, with its normal cut-offs, but for a tight one on pairs and looser ones on triples. The bases are jun-cc-pV(n+d)Z for H, B to F and Al to Cl, cc-pwCVnZ for the d block, and aug-cc-pwCVnZ less its highest diffuse shell for the heavier p block, with core potentials from Cu on. The d block's outer cores and the heavier p block's d shells are correlated, and other cores are frozen. On 14 small reactions of ours, the local approximation was 0.014 eV (0.6% of their mean size) from canonical CCSD(T) on average, and at most 0.04 eV (3%), and bound every complex a little too weakly. ", "water": "With outer waters, a water molecule's chemical potential is the step from (H₂O)₁₂ to (H₂O)₁₃, by the means of about 16 searches of each. Without them, it's that of one molecule in the continuum, at 55.34 mol/L.", "properties": "Charges, spins and Wiberg's bond orders are of ωB97M-V's orbitals in SMD, in intrinsic atomic orbitals that are built on the free atoms' Hartree–Fock orbitals. The frontier levels are that calculation's too, where the lowest empty one is often a diffuse state, and the dipole is about the centre of mass.", "tests": "Of 464 species that were searched again with twice the starts, 13 came out over 14 kJ/mol lower with outer waters, which is 2.5 powers of ten in a constant, and 13 as much higher. The largest fall was 25 kJ/mol. Of 925 searches of outer waters on ions that had several, 1 ended over 25 kJ/mol above their middle one, or the lower of two. Such a stray is left out, but wouldn't be noticed in a complex with a ligand, which nearly always has only one. In 189 reactions with no outer waters, ωB97M-V/def2-QZVPPD was 2.9 kJ/mol from the main method on average (4.2% of their free energies' mean size). In 189 reactions with no outer waters, ωB97M-V by Psi4 was 0.9 kJ/mol from the main method on average (1.3% of their free energies' mean size).", "runs": "The runs below include those on rival forms, whose warnings needn't apply to the forms that are used."}, "results": [{"model": "with 12 outer waters", "equation": "[Zr(OH)₄(H₂O)₂] + C₆H₆O₃ ⇌ [Zr(C₆H₅O₃)(OH)₃(H₂O)] + 2 H₂O", "known_error": "We found too few measured constants of this sort to check it. As a rough guide, this is the check of our binding constants. Against 553 binding constants that were measured, or follow from measured constants, ωB97M-V's values with 12 outer waters were 2.5 powers of ten off on average (50% of their mean size), with a mean error of +1.8.", "scatter": "Independent searches of one solute's outer waters scatter by about 6 kJ/mol, which here is a standard deviation of about 1.3 in the value.", "log₁₀ K of exchange": {"ωB97M-V": 7.1, "PBE0-D3(BJ)": 8.1, "r²SCAN-D4": 7.3, "CCSD(T)": 7.5}, "agreement": "The 4 methods agree in sign, and span 1.0, or 14% of ωB97M-V's value. They share the structures and the model of the water, whose errors aren't in that spread."}, {"model": "with no outer waters", "equation": "[Zr(OH)₄(H₂O)₂] + C₆H₆O₃ ⇌ [Zr(C₆H₅O₃)(OH)₃(H₂O)] + 2 H₂O", "known_error": "We found too few measured constants of this sort to check it. As a rough guide, this is the check of our binding constants. Against 553 binding constants that were measured, or follow from measured constants, ωB97M-V's values with no outer waters were 9.3 powers of ten off on average (185% of their mean size), with a mean error of +9.3.", "log₁₀ K of exchange": {"ωB97M-V": 8.5, "PBE0-D3(BJ)": 9.2, "r²SCAN-D4": 9.1, "LC-ωPBE-D3(BJ)": 8.9, "CCSD(T)": 9.0}, "agreement": "The 5 methods agree in sign, and span 0.7, or 8% of ωB97M-V's value. They share the structures and the model of the water, whose errors aren't in that spread.", "in_another_continuum": {"ωB97M-V in C-PCM": 8.7}}], "free_energy's_parts_kJ_per_mol": {"ωB97M-V energy in a vacuum": -49.9, "ωB97M-V SMD solvation": 5.1, "B3LYP-D4 nuclear motion, with spin and symmetry": -3.9, "total with no outer waters": -48.7, "ωB97M-V change to the model with outer waters": 8.3, "total with 12 outer waters": -40.3}, "species": [{"species": "[Zr(OH)₄(H₂O)₂]", "spin": "singlet", "coordination_number": 6, "shape": "distorted octahedral", "opposite_each_other": ["H₂O and OH", "H₂O and OH", "OH and OH"], "bonds_to_the_centre": [{"donor": "OH", "B3LYP-D4_lengths_Å": [2.015, 2.015, 2.033, 2.061], "ωB97M-V_bond_orders": [0.83, 0.83, 0.79, 0.7]}, {"donor": "H₂O", "B3LYP-D4_lengths_Å": [2.362, 2.386], "ωB97M-V_bond_orders": [0.27, 0.25]}], "ωB97M-V_charges_e": {"Zr": 1.71, "H₂O, on average": 0.15, "OH, on average": -0.51}, "most_positive_proton": {"on": "O", "ωB97M-V_charge_e": 0.434, "B3LYP-D4_bond_length_Å": 0.97}, "ωB97M-V_levels_eV": {"highest filled": -10.62, "lowest empty": 0.563}, "ωB97M-V_dipole_D": 12.21, "ωB97M-V_SMD_solvation_energy_kJ_per_mol": -176.8, "CCSD_T1_diagnostic": 0.0161, "B3LYP-D4_zero_point_energy_kJ_per_mol": 250.1, "symmetry_number": 2, "searched": {"relaxations by the learned potential": 264, "constitutions ranked by DFT": 14, "forms that DFT began to relax": 6}, "other_forms": [{"form": "[Zr(OH)₄(H₂O)]", "spin": "singlet", "shape": "trigonal bipyramidal", "donors": {"OH": 4, "H₂O": 1}, "free_energy_above_it_with_no_outer_waters_kJ_per_mol": {"ωB97M-V": 7.4, "PBE0-D3(BJ)": 0.7, "r²SCAN-D4": 7.3, "LC-ωPBE-D3(BJ)": 3.1}}, {"form": "[Zr(OH)₄(H₂O)₃]", "spin": "singlet", "shape": "capped octahedral", "donors": {"H₂O": 3, "OH": 4}, "free_energy_above_it_with_no_outer_waters_kJ_per_mol": {"ωB97M-V": 27.1, "PBE0-D3(BJ)": 32.0, "r²SCAN-D4": 24.3, "LC-ωPBE-D3(BJ)": 34.2}}], "its_clusters_with_outer_waters": [{"hydrogen_bonds_given_to_the_outer_waters": 7, "hydrogen_bonds_taken_from_them": 5, "ωB97M-V_charge_on_them_e": 0.01, "B3LYP-D4_bonds_to_the_centre_Å": {"OH": [2.018, 2.043, 2.054, 2.1], "H₂O": [2.294, 2.315]}, "ωB97M-V_chemical_potential_less_that_with_no_outer_waters_kJ_per_mol": -18.4}, {"hydrogen_bonds_given_to_the_outer_waters": 7, "hydrogen_bonds_taken_from_them": 4, "ωB97M-V_charge_on_them_e": 0.1, "B3LYP-D4_bonds_to_the_centre_Å": {"OH": [2.018, 2.028, 2.04, 2.074], "H₂O": [2.307, 2.366]}, "ωB97M-V_chemical_potential_less_that_with_no_outer_waters_kJ_per_mol": -4.7}, {"hydrogen_bonds_given_to_the_outer_waters": 8, "hydrogen_bonds_taken_from_them": 7, "ωB97M-V_charge_on_them_e": -0.05, "B3LYP-D4_bonds_to_the_centre_Å": {"OH": [2.003, 2.031, 2.077, 2.115], "H₂O": [2.304, 2.339]}, "ωB97M-V_chemical_potential_less_that_with_no_outer_waters_kJ_per_mol": -9.5}]}, {"species": "C₆H₆O₃", "spin": "singlet", "the_ligands'_movable_protons_are_on": {"phenolic O": 1}, "most_positive_proton": {"on": "O", "ωB97M-V_charge_e": 0.414, "B3LYP-D4_bond_length_Å": 0.978}, "ωB97M-V_most_negative_donor's_charge_e": -0.65, "ωB97M-V_levels_eV": {"highest filled": -8.84, "lowest empty": 0.68}, "ωB97M-V_dipole_D": 6.13, "ωB97M-V_SMD_solvation_energy_kJ_per_mol": -30.5, "CCSD_T1_diagnostic": 0.0155, "B3LYP-D4_zero_point_energy_kJ_per_mol": 293.5, "symmetry_number": 1, "searched": {"relaxations by the learned potential": 132, "constitutions ranked by DFT": 2, "forms that DFT began to relax": 2}, "its_clusters_with_outer_waters": [{"hydrogen_bonds_given_to_the_outer_waters": 1, "hydrogen_bonds_taken_from_them": 3, "ωB97M-V_charge_on_them_e": -0.08, "ωB97M-V_chemical_potential_less_that_with_no_outer_waters_kJ_per_mol": 12.6}, {"hydrogen_bonds_given_to_the_outer_waters": 1, "hydrogen_bonds_taken_from_them": 4, "ωB97M-V_charge_on_them_e": -0.12, "ωB97M-V_chemical_potential_less_that_with_no_outer_waters_kJ_per_mol": 14.4}, {"hydrogen_bonds_given_to_the_outer_waters": 1, "hydrogen_bonds_taken_from_them": 3, "ωB97M-V_charge_on_them_e": -0.07, "ωB97M-V_chemical_potential_less_that_with_no_outer_waters_kJ_per_mol": 21.1}]}, {"species": "[Zr(C₆H₅O₃)(OH)₃(H₂O)]", "spin": "singlet", "coordination_number": 6, "shape": "distorted octahedral", "opposite_each_other": ["H₂O and OH", "OH and carbonyl O of C₆H₅O₃", "OH and phenolic O of C₆H₅O₃"], "bonds_to_the_centre": [{"donor": "phenolic O of C₆H₅O₃", "B3LYP-D4_lengths_Å": [2.143], "ωB97M-V_bond_orders": [0.53]}, {"donor": "carbonyl O of C₆H₅O₃", "B3LYP-D4_lengths_Å": [2.268], "ωB97M-V_bond_orders": [0.36]}, {"donor": "OH", "B3LYP-D4_lengths_Å": [2.009, 2.012, 2.02], "ωB97M-V_bond_orders": [0.85, 0.83, 0.81]}, {"donor": "H₂O", "B3LYP-D4_lengths_Å": [2.387], "ωB97M-V_bond_orders": [0.25]}], "ωB97M-V_charges_e": {"Zr": 1.71, "C₆H₅O₃": -0.42, "OH, on average": -0.48, "H₂O": 0.15}, "most_positive_proton": {"on": "O", "ωB97M-V_charge_e": 0.434, "B3LYP-D4_bond_length_Å": 0.971}, "ωB97M-V_levels_eV": {"highest filled": -8.599, "lowest empty": 0.383}, "ωB97M-V_dipole_D": 14.23, "ωB97M-V_SMD_solvation_energy_kJ_per_mol": -140.6, "CCSD_T1_diagnostic": 0.017, "B3LYP-D4_zero_point_energy_kJ_per_mol": 424.3, "symmetry_number": 0.5, "searched": {"relaxations by the learned potential": 176, "constitutions ranked by DFT": 32, "forms that DFT began to relax": 9}, "other_forms": [{"form": "[Zr(C₆H₅O₃)(OH)₃(H₂O)₂]", "spin": "singlet", "shape": "pentagonal bipyramidal", "donors": {"carbonyl O of C₆H₅O₃": 1, "phenolic O of C₆H₅O₃": 1, "OH": 3, "H₂O": 2}, "free_energy_above_it_with_no_outer_waters_kJ_per_mol": {"ωB97M-V": 25.6, "PBE0-D3(BJ)": 31.3, "r²SCAN-D4": 24.6, "LC-ωPBE-D3(BJ)": 31.8}}, {"form": "[Zr(C₆H₅O₃)(OH)₃]", "spin": "singlet", "shape": "trigonal bipyramidal", "donors": {"carbonyl O of C₆H₅O₃": 1, "phenolic O of C₆H₅O₃": 1, "OH": 3}, "free_energy_above_it_with_no_outer_waters_kJ_per_mol": {"ωB97M-V": 14.0, "PBE0-D3(BJ)": 7.4, "r²SCAN-D4": 14.2, "LC-ωPBE-D3(BJ)": 9.7}}], "B3LYP-D4_harmonic_wavenumbers_cm⁻¹": "44 54 71 81 83 102 131 131 150 154 163 169 180 198 213 215 222 239 275 341 343 351 369 379 399 471 502 527 537 539 548 554 556 592 614 741 765 842 863 937 964 1033 1068 1104 1216 1279 1302 1370 1400 1415 1420 1494 1540 1571 1605 1648 3033 3104 3167 3227 3250 3751 3829 3829 3837 3842", "B3LYP-D4_atoms_Å": "Zr 0.000 0.000 0.000; C 1.116 1.136 4.915; C 0.021 1.631 4.044; O -0.800 2.530 4.646; C -1.838 3.085 4.020; C -2.149 2.791 2.725; C -1.332 1.860 2.030; O -1.499 1.495 0.814; C -0.218 1.268 2.736; O 0.503 0.402 2.044; H 0.703 0.647 5.813; H 1.737 0.416 4.369; H 1.749 1.974 5.252; H -2.385 3.781 4.656; H -3.005 3.264 2.242; O -0.718 0.516 -1.807; O 1.254 2.018 -0.230; O -1.120 -1.638 0.312; O 1.749 -0.923 -0.408; H -1.202 1.308 -2.078; H 1.648 2.189 -1.101; H -1.129 -2.183 1.112; H 2.629 -0.524 -0.442; H 1.969 2.154 0.413", "its_clusters_with_outer_waters": [{"hydrogen_bonds_given_to_the_outer_waters": 5, "hydrogen_bonds_taken_from_them": 6, "ωB97M-V_charge_on_them_e": -0.06, "B3LYP-D4_bonds_to_the_centre_Å": {"phenolic O of C₆H₅O₃": [2.172], "carbonyl O of C₆H₅O₃": [2.276], "OH": [1.998, 2.02, 2.048], "H₂O": [2.332]}, "ωB97M-V_chemical_potential_less_that_with_no_outer_waters_kJ_per_mol": -4.5}], "the_first_cluster's_B3LYP-D4_atoms_Å": "Zr 0.000 0.000 0.000; C 0.924 1.381 4.915; C -0.173 1.786 4.001; O -1.050 2.666 4.542; C -2.090 3.152 3.865; C -2.348 2.795 2.574; C -1.469 1.877 1.942; O -1.578 1.467 0.732; C -0.353 1.367 2.700; O 0.454 0.535 2.056; H 1.489 0.548 4.481; H 1.614 2.225 5.085; H 0.516 1.077 5.892; H -2.686 3.847 4.457; H -3.205 3.212 2.045; O -0.838 0.358 -1.802; O 1.212 1.968 -0.309; O -0.975 -1.674 0.489; O 1.802 -0.898 -0.377; H -1.397 1.150 -1.948; H 1.534 2.216 -1.218; H -0.732 -2.184 1.293; H 2.656 -0.441 -0.222; H 1.966 2.047 0.319; O 0.065 4.391 0.488; H 0.003 4.811 -0.390; H 0.341 3.476 0.260; O 1.856 4.427 2.573; H 1.249 4.577 1.808; H 2.496 5.154 2.538; O 0.065 -2.992 2.771; H 0.956 -2.992 2.332; H 0.117 -2.290 3.437; O 4.277 0.255 0.349; H 3.924 1.011 0.872; H 4.940 0.628 -0.252; O 0.916 0.366 -3.879; H 0.221 0.328 -3.170; H 1.503 -0.392 -3.652; O 2.355 -2.988 1.309; H 3.189 -2.649 1.706; H 2.109 -2.282 0.660; O -0.177 4.528 -2.355; H -0.309 5.126 -3.106; H 0.552 3.921 -2.622; O -2.290 2.799 -1.652; H -2.130 2.549 -0.719; H -1.578 3.439 -1.877; O 2.324 -1.827 -2.875; H 3.290 -1.833 -2.952; H 2.142 -1.535 -1.942; O 2.847 1.948 1.916; H 2.567 2.851 2.206; H 2.098 1.354 2.143; O 1.810 2.653 -2.818; H 1.573 1.814 -3.308; H 2.715 2.881 -3.080; O 4.702 -1.744 2.213; H 4.672 -1.032 1.532; H 5.516 -2.237 2.026"}], "run_times": ["a search by a learned potential (OrbMol-v2, with a cheap continuum), with single points by B3LYP-D4 in C-PCM water in PySCF, 3 runs (3 to 21 atoms): 18 to 189 s each on 8 vCPUs (AMD EPYC).", "relaxation of the likeliest forms by B3LYP-D4 in C-PCM water, in PySCF (18 atoms): 296 s on 8 vCPUs (Intel Xeon).", "a search by a learned potential (OrbMol-v2, with a cheap continuum), with single points and forces by B3LYP-D4 in C-PCM water in PySCF, 2 runs (21 to 33 atoms): 198 to 1,395 s each on 8 vCPUs (AMD EPYC, Intel Xeon).", "relaxation of the likeliest forms by B3LYP-D4 in C-PCM water, in PySCF, 2 runs (3 to 15 atoms): 17 to 198 s each on 4 vCPUs (AMD EPYC, Intel Xeon).", "vibrations by B3LYP-D4 in C-PCM water, in PySCF, 2 runs (3 to 12 atoms): 5 to 289 s each on 4 vCPUs (AMD EPYC).", "def2-TZVPD single points in PySCF, in four functionals in SMD water, and in ωB97M-V also in C-PCM and a vacuum, 7 runs (3 to 21 atoms): 11 to 1,038 s each on 4 vCPUs (AMD EPYC, Intel Xeon).", "vibrations by B3LYP-D4 in C-PCM water, in PySCF, 6 runs (15 to 27 atoms): 159 to 1,452 s each on 16 vCPUs (AMD EPYC, Intel Xeon).", "a search for forms with more bound waters by a learned potential (OrbMol-v2, with a cheap continuum), with single points by B3LYP-D4 in C-PCM water in PySCF, 2 runs (21 to 30 atoms): 81 to 153 s each on 8 vCPUs (Intel Xeon).", "a search of outer waters by a learned potential (OrbMol-v2, with a cheap continuum), 7 runs (51 to 60 atoms): 520 to 1,062 s each on 32 vCPUs (AMD EPYC, Intel Xeon).", "relaxation with outer waters by B3LYP-D4 in C-PCM water, in PySCF, 9 runs (51 atoms): 577 to 950 s each on 16 vCPUs (AMD EPYC, Intel Xeon).", "a search of outer waters by a learned potential (OrbMol-v2, with a cheap continuum), with a closed-shell stand-in for the centre, 4 runs (51 to 60 atoms): 748 to 1,971 s each on 32 vCPUs (AMD EPYC, Intel Xeon).", "vibrations with outer waters by B3LYP-D4 in C-PCM water, in PySCF, 15 runs (51 to 60 atoms): 1,224 to 2,646 s each on 32 vCPUs (AMD EPYC, Intel Xeon).", "def2-TZVPD single points in PySCF, in three functionals in SMD water, 6 runs (51 atoms): 867 to 1,669 s each on 16 vCPUs (AMD EPYC, Intel Xeon).", "relaxation of the likeliest forms by B3LYP-D4 in C-PCM water, in PySCF (30 atoms): 767 s on 16 vCPUs (AMD EPYC).", "def2-TZVPD single points in PySCF, in four functionals in SMD water, and in ωB97M-V also in C-PCM and a vacuum, 3 runs (24 to 27 atoms): 635 to 989 s each on 8 vCPUs (AMD EPYC, Intel Xeon).", "relaxation with outer waters by B3LYP-D4 in C-PCM water, in PySCF, 2 runs (60 atoms): 865 to 1,636 s each on 32 vCPUs (AMD EPYC, Intel Xeon).", "def2-TZVPD single points in PySCF, in three functionals in SMD water (60 atoms): 1,411 s on 32 vCPUs (AMD EPYC)."]}